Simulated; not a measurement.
{"title": "First ligand exchange, on AlN(10-10), with one NH₂ on each top Al and one H on each top N: Hf(NEtMe)₄ binds at N–H and loses NEtMe as HNEtMe", "sort": "first ligand exchange", "process": "Steps of this sort occur in a precursor's half-cycle of atomic layer deposition. These molecules and this surface are one of many combinations that were calculated for comparison, and need not be a working process.", "equation": "N–H* + Hf(NEtMe)₄ → N–Hf(NEtMe)₃* + HNEtMe", "notation": "A star marks what is bound to the surface. NEtMe is ethylmethylamido.", "surface": "AlN(10-10), with one NH₂ on each top Al and one H on each top N", "molecules": ["Hf(NEtMe)₄, tetrakis(ethylmethylamido)hafnium (TEMAH)", "HNEtMe, ethylmethylamine"], "series": [{"series": "on several surfaces: Hf(NEtMe)₄ binds at X–H and loses NEtMe as HNEtMe", "what_changes": "the surface", "here": "AlN(10-10), with one NH₂ on each top Al and one H on each top N"}, {"series": "on AlN(10-10), with one NH₂ on each top Al and one H on each top N: HfL₄ binds at N–H and loses L as HL", "what_changes": "the ligand L", "here": "NEtMe"}], "method": {"slab": "The slab was cut from the bulk crystal, with 4 bilayers and the same ending on its back. That and the lowest 2 bilayers are held. The best arrangements from annealing with the learned potential PET-MAD-S were at most 0.01 eV lower in DFT. The cell has r²SCAN+rVV10's own lattice constants. For this record DFT relaxed all but the 72 held atoms of the slab's 144 (Al₄₈N₆₀H₃₆), in a periodic cell of 10.56 by 9.95 Å at 118° (0.93 nm²) that is 35 Å high.", "dft": "Plane-wave PAW DFT in our DFT code, with a cutoff of 510 eV (around which the plane waves fade out), the Γ point alone, Gaussian smearing of 0.01 eV and a dipole correction. Each gas is one molecule in a box, at the same cutoff. Structures were converged on r²SCAN+rVV10's own forces, to 0.03 eV/Å unless a doubt says otherwise, by our optimiser, in which a learned potential only chooses the next point. Each energy is then a single point with a search for lower electronic states, magnetic ones included. The values in HSE06-D3(BJ), rev-vdW-DF2, RPBE and ωB97M-V are such single points on r²SCAN+rVV10's structures, and not those methods' own minima or saddles. RPBE has no dispersion term, so can put a state that dispersion binds, as it does a large adsorbed molecule, far too high.", "search": "Paths were searched with the potential PET-MAD (PET-MAD-S 1.6, learned from r²SCAN without spin), with D3(BJ) added. From 28 choices of reacting atoms it relaxed 319 poses with the bonds half made, tried to climb from 37 of them to saddles, and drove the bonds from 20 other starts, and found 33 paths, repeats included. The choices were of these sorts: at an NH₂ bonded to one Al, with that group's own hydrogen; at an NH bonded to three Al, with that group's own hydrogen; at an NH₂ bonded to one Al, with the proton of a neighbour, an NH₂ bonded to one Al; at an NH bonded to three Al, with the proton of a neighbour, an NH₂ bonded to one Al; at an NH₂ bonded to one Al, with the proton of a neighbour, an NH bonded to three Al; at an NH bonded to three Al, with the proton of a neighbour, an NH bonded to three Al; at an NH bonded to three Al, with that group's own hydrogen, from a start that also touches an NH₂ bonded to one Al; at an NH₂ bonded to one Al, with that group's own hydrogen, from a start that also touches an NH bonded to three Al; and 2 more. A second learned potential made 192 further searches for saddles and relaxed 200 poses of the adsorbed gas. The path that is given began as the second potential's proposal. 8 of the lowest paths were then tried in DFT. The record gives one that runs downhill from the gas if there is one, and otherwise the lowest, preferring those without side reactions. Each saddle has a negative curvature in DFT, and was followed down on both sides. A lower path, or another reaction altogether, may exist. Any barrier between the gas and the path's start wasn't searched for in DFT.", "zero_point_terms": "They are harmonic, from the vibrations of 16 atoms at and around the reacting bonds, with all the others held. Each is for r²SCAN+rVV10's own states, and needn't suit a method whose value is between others. None is given for a value whose free molecule isn't wholly among those atoms.", "warnings": "The optimiser's points go through the program's interface for dynamics, which can warn of a trajectory's energy whenever the search jumps to an unrelated structure. A real change of electronic state at a given structure shows against its single point, and is then listed as a doubt."}, "known_errors": ["This sort of step missed our check against measurements. Against 4 measured apparent activation energies, of silanes with silica's OH and of water with Al–CH₃, with zero-point terms added, r²SCAN+rVV10 was off by 0.27 eV on average (31% of their mean size), and too low in 2. On the same structures the error was 0.26 eV (30%) in HSE06-D3(BJ), 0.28 eV (33%) in rev-vdW-DF2, 0.48 eV (56%) in RPBE. Of 5 differences over 0.3 eV between those cases, r²SCAN+rVV10 had the right sign in 3, and was off by 0.45 eV (55%) on average. One reference was measured in supercritical CO₂, and one is our slope through two measured rates. No barrier of a metal precursor, or on a nitride, was checked. As a rough test of energies, one molecule's ligand exchanges in r²SCAN+rVV10 released this share of a whole cycle's measured heat, which includes the film's condensation: 72% for Al₂O₃.", "In 97 random steps of this kind, searched with one potential, a second search with twice the tries found a path more than 0.1 eV lower, or one with no barrier, in 16, where barriers averaged 0.9 eV. Three slower ones hadn't ended, and neither search can find a mechanism that wasn't among its routes.", "On our structures, mostly of non-metals, VASP's single points repeated 133 of r²SCAN+rVV10's barriers to 0.008 eV on average (1% of their mean size), and 159 reaction energies to 0.012 eV (1%). A finer k-mesh moved such values by under 0.01 eV on average (under 1%), and by 0.17 eV at most.", "Energies are electronic ones, extrapolated to no smearing, with no zero-point, thermal or entropy terms and no spin–orbit coupling. They hold for this slab and coverage, and the slab's size wasn't varied for this case."], "doubts": ["Some of these results are doubtful; see the notes after them."], "reacting_bonds": {"site_and_mechanism": "at an NH₂ bonded to one Al, with that group's own hydrogen", "bonds_to_form": ["H105–N160", "Hf145–N103"], "bonds_to_break": ["N103–H105"], "bonds_free_to_break_or_stay": ["Hf145–N160"]}, "outcome": "One saddle was found on the path.", "values": [{"quantity": "barrier", "definition": "The energy of the saddle less that of the adsorbed complex. The path itself starts 0.05 eV above the latter, and no barrier between those two was calculated.", "eV": {"r²SCAN+rVV10": 0.77, "HSE06-D3(BJ)": 0.8, "rev-vdW-DF2": 0.8, "RPBE": 1.14, "ωB97M-V": 0.85}, "agreement": "The slab's 4 methods with dispersion span 0.08 eV, or 10% of r²SCAN+rVV10's value.", "zero_point_term_to_add_eV": {"r²SCAN+rVV10": -0.12}}, {"quantity": "saddle's energy from the gas", "definition": "The energy of the saddle less that of the reactants apart. It's negative where the saddle lies below the gas's level.", "eV": {"r²SCAN+rVV10": -0.47, "HSE06-D3(BJ)": -0.52, "rev-vdW-DF2": -0.17, "RPBE": 2.55, "ωB97M-V": -0.52}, "agreement": "The slab's 4 methods with dispersion agree on the sign, and span 0.35 eV, or 74% of r²SCAN+rVV10's value. RPBE, without dispersion, has the opposite sign to r²SCAN+rVV10."}, {"quantity": "reverse barrier", "definition": "The energy of the saddle less that of the path's end.", "eV": {"r²SCAN+rVV10": 0.41, "HSE06-D3(BJ)": 0.41, "rev-vdW-DF2": 0.39, "RPBE": 0.41, "ωB97M-V": 0.56}, "agreement": "The slab's 4 methods with dispersion span 0.17 eV, or 41% of r²SCAN+rVV10's value.", "zero_point_term_to_add_eV": {"r²SCAN+rVV10": -0.15}}, {"quantity": "largest rise", "definition": "Each method's own largest rise from one state to a later one, between the reactants and the products, among the states that it calculated. In r²SCAN+rVV10 it's from the adsorbed complex to the saddle.", "eV": {"r²SCAN+rVV10": 0.77, "HSE06-D3(BJ)": 0.8, "rev-vdW-DF2": 0.8, "RPBE": 2.55, "ωB97M-V": 0.85}, "agreement": "The slab's 4 methods with dispersion span 0.08 eV, or 10% of r²SCAN+rVV10's value.", "zero_point_term_to_add_eV": {"r²SCAN+rVV10": -0.12}}, {"quantity": "adsorption energy", "definition": "The energy of the adsorbed complex less that of the reactants apart. It's negative where the gas binds, before it reacts. Only places near the reacting sites were searched.", "eV": {"r²SCAN+rVV10": -1.24, "HSE06-D3(BJ)": -1.31, "rev-vdW-DF2": -0.97, "RPBE": 1.42, "ωB97M-V": -1.37}, "agreement": "The slab's 4 methods with dispersion agree on the sign, and span 0.40 eV, or 32% of r²SCAN+rVV10's value. RPBE, without dispersion, has the opposite sign to r²SCAN+rVV10."}, {"quantity": "reaction energy", "definition": "The energy of the products apart less that of the reactants apart. It's negative where the step releases energy. The surface after was relaxed from this path's end, and may not be in its lowest form.", "eV": {"r²SCAN+rVV10": -0.7, "HSE06-D3(BJ)": -0.87, "rev-vdW-DF2": -0.53, "RPBE": 0.76, "ωB97M-V": -0.8}, "agreement": "The slab's 4 methods with dispersion agree on the sign, and span 0.34 eV, or 49% of r²SCAN+rVV10's value. RPBE, without dispersion, has the opposite sign to r²SCAN+rVV10."}, {"quantity": "reaction energy to the lowest product found", "definition": "The same equation's energy, to the lowest product of a separate search over sites and conformers, which a learned potential proposed and DFT relaxed. No path to that product was calculated. This case's series take this value. Its route or site, before it relaxed: at an NH₂ bonded to one Al, with the proton of a neighbour, an NH₂ bonded to one Al. In it N103 is bonded to H105, Al87 and Hf145; H104 is bonded to N109; N109 is bonded to H110, H104, Al89 and Hf145; Hf145 is bonded to N184, N103, N172, N148 and N109. It's the lower of the two in r²SCAN+rVV10, but in RPBE the product of the plain reaction energy lies lower.", "eV": {"r²SCAN+rVV10": -0.99, "HSE06-D3(BJ)": -1.18, "rev-vdW-DF2": -0.77, "RPBE": 0.81, "ωB97M-V": -1.18}, "agreement": "The slab's 4 methods with dispersion agree on the sign, and span 0.41 eV, or 41% of r²SCAN+rVV10's value. RPBE, without dispersion, has the opposite sign to r²SCAN+rVV10."}, {"quantity": "reaction energy before anything leaves", "definition": "The energy of the path's end less that of the reactants apart.", "eV": {"r²SCAN+rVV10": -0.88, "HSE06-D3(BJ)": -0.93, "rev-vdW-DF2": -0.57, "RPBE": 2.14, "ωB97M-V": -1.08}, "agreement": "The slab's 4 methods with dispersion agree on the sign, and span 0.51 eV, or 58% of r²SCAN+rVV10's value. RPBE, without dispersion, has the opposite sign to r²SCAN+rVV10."}, {"quantity": "desorption energy of what leaves", "definition": "The energy of the products apart less that of the path's end. It includes the surface's relaxation afterwards, and no barrier to it was searched for.", "eV": {"r²SCAN+rVV10": 0.18, "HSE06-D3(BJ)": 0.05, "rev-vdW-DF2": 0.03, "RPBE": -1.39, "ωB97M-V": 0.27}, "agreement": "The slab's 4 methods with dispersion agree on the sign, and span 0.24 eV, or 133% of r²SCAN+rVV10's value. RPBE, without dispersion, has the opposite sign to r²SCAN+rVV10."}], "rate_constants": {"about": "log₁₀ of rates in s⁻¹ over one saddle at one site, by harmonic transition-state theory. Each takes its method's energies, and r²SCAN+rVV10's quantum vibrations of the atoms that the zero-point terms cover, with those under 50 cm⁻¹ raised to that. The spread is that of the methods with dispersion. It isn't the whole error, since tunnelling, other paths, anharmonic motion and the other atoms' entropy are left out. None is given where a barrier is too low for the theory, or from a molecule that the method binds by under 3kT. They haven't been checked against measurements, and aren't rates of growth or etching.", "tables": [{"of": "From the adsorbed complex over the saddle. The molecule can desorb instead, so this doesn't rank gases by how readily they react.", "rates": [{"celsius": 100, "log10_per_second": {"r²SCAN+rVV10": 3.8, "HSE06-D3(BJ)": 3.5, "rev-vdW-DF2": 3.5, "RPBE": null, "ωB97M-V": 2.8}, "spread_in_decades": 1.0}, {"celsius": 200, "log10_per_second": {"r²SCAN+rVV10": 5.7, "HSE06-D3(BJ)": 5.5, "rev-vdW-DF2": 5.4, "RPBE": null, "ωB97M-V": 4.9}, "spread_in_decades": 0.8}, {"celsius": 300, "log10_per_second": {"r²SCAN+rVV10": 7.0, "HSE06-D3(BJ)": 6.8, "rev-vdW-DF2": 6.7, "RPBE": null, "ωB97M-V": 6.3}, "spread_in_decades": 0.7}, {"celsius": 400, "log10_per_second": {"r²SCAN+rVV10": 7.8, "HSE06-D3(BJ)": 7.7, "rev-vdW-DF2": 7.6, "RPBE": null, "ωB97M-V": 7.3}, "spread_in_decades": 0.5}]}, {"of": "Backwards from the path's end over the saddle. The molecule can desorb instead, so this doesn't rank gases by how readily they react.", "rates": [{"celsius": 100, "log10_per_second": {"r²SCAN+rVV10": 9.2, "HSE06-D3(BJ)": null, "rev-vdW-DF2": null, "RPBE": null, "ωB97M-V": 7.3}}, {"celsius": 200, "log10_per_second": {"r²SCAN+rVV10": 10.0, "HSE06-D3(BJ)": null, "rev-vdW-DF2": null, "RPBE": null, "ωB97M-V": 8.5}}, {"celsius": 300, "log10_per_second": {"r²SCAN+rVV10": null, "HSE06-D3(BJ)": null, "rev-vdW-DF2": null, "RPBE": null, "ωB97M-V": 9.3}}, {"celsius": 400, "log10_per_second": {"r²SCAN+rVV10": null, "HSE06-D3(BJ)": null, "rev-vdW-DF2": null, "RPBE": null, "ωB97M-V": 9.9}}]}]}, "states": {"about": "All of these are r²SCAN+rVV10's, unless a key names another method. An atom's number is its place in the cell, and a bonded neighbour is any atom within about 1.3 times the sum of the covalent radii, which at a saddle can be a mere contact. Energies count from the surface before the step, with any arriving gas far away. An imaginary wavenumber is from DFT's curvature along a direction that the optimiser's model gave, so its size is a lower limit. Stiff vibrations are the harmonic ones above 1300 cm⁻¹, of the atoms around the reacting bonds alone. A slab's gap and edges are those of the whole thin slab at its k-points, surface states and underside included, so they aren't the material's own. Where a molecule has no bound empty level, its LUMO is a state of its box. The dipole is the whole cell's, and is positive where its positive end is on top.", "in_order": [{"state": "the surface before the step", "is": "a minimum", "lengths_Å": {"N103–H105": 1.01}, "stiff_vibrations_per_cm": [1581, 3471, 3581], "bonded_neighbours_Å": {"N103": "H105 1.01, H104 1.02, Al87 1.83", "H105": "N103 1.01"}, "bader_charges_e": {"N103": -1.55, "H105": 0.35}, "gap_eV": {"r²SCAN+rVV10": 4.15, "HSE06-D3(BJ)": 4.92}, "band_edges_from_the_vacuum_eV": {"r²SCAN+rVV10": {"highest_filled": -5.27, "lowest_empty": -1.12}, "HSE06-D3(BJ)": {"highest_filled": -5.93, "lowest_empty": -1.0}}, "dipole_e_Å": 0.0}, {"state": "the arriving gas", "is": "a molecule of HfC₁₂H₃₂N₄", "lengths_Å": {"Hf145–N160": 2.03}, "bonded_neighbours_Å": {"Hf145": "N160 2.03, N148 2.04, N184 2.05, N172 2.05", "N160": "C159 1.45, C161 1.45, Hf145 2.03"}, "bader_charges_e": {"Hf145": 2.41, "N160": -1.27}, "homo_lumo_gap_eV": {"r²SCAN+rVV10": 4.32, "HSE06-D3(BJ)": 4.77}}, {"state": "the adsorbed complex", "is": "a minimum off the path, the lowest that was found with the gas whole, which may lie at another site", "energy_eV": -1.24, "lengths_Å": {"Hf145–N160": 2.09, "Hf145–N103": 2.68, "Hf145–H104": 2.74}, "bonded_neighbours_Å": {"N103": "H104 1.02, H105 1.02, Al87 1.88, Hf145 2.68", "H104": "N103 1.02", "Hf145": "N172 2.04, N184 2.04, N148 2.07, N160 2.09, N103 2.68", "N160": "C161 1.44, C159 1.46, Hf145 2.09"}, "bader_charges_e": {"N103": -1.53, "H104": 0.36, "Hf145": 2.43, "N160": -1.26, "sum over the atoms from the gas": -0.02}, "gap_eV": {"r²SCAN+rVV10": 3.02, "HSE06-D3(BJ)": 3.68}, "dipole_e_Å": -0.27}, {"state": "the path's start", "is": "a minimum", "energy_eV": -1.19, "lengths_Å": {"H105–N160": 2.61, "Hf145–N103": 2.65, "N103–H105": 1.02, "Hf145–N160": 2.05}}, {"state": "the saddle", "is": "a saddle", "energy_eV": -0.47, "lengths_Å": {"H105–N160": 1.31, "Hf145–N103": 2.37, "N103–H105": 1.32, "Hf145–N160": 2.24}, "angles_deg": {"N103–H105–N160": 149, "Hf145–N160–H105": 73, "H105–N103–Hf145": 68, "N160–Hf145–N103": 67}, "imaginary_wavenumber_per_cm": 1267, "bonded_neighbours_Å": {"N103": "H104 1.03, H105 1.32, Al87 1.87, Hf145 2.37", "H105": "N160 1.31, N103 1.32, Hf145 2.24", "Hf145": "N172 2.05, N148 2.06, N184 2.06, N160 2.24, N103 2.37, H105 2.24", "N160": "H105 1.31, C161 1.46, C159 1.46, Hf145 2.24"}, "bader_charges_e": {"N103": -1.73, "H105": 0.45, "Hf145": 2.46, "N160": -1.22}, "gap_eV": {"r²SCAN+rVV10": 3.32, "HSE06-D3(BJ)": 4.0}, "dipole_e_Å": -0.1}, {"state": "the path's end", "is": "a minimum", "energy_eV": -0.88, "lengths_Å": {"H105–N160": 1.02, "Hf145–N103": 2.2, "N103–H105": 2.21, "Hf145–N160": 2.39}, "bonded_neighbours_Å": {"N103": "H104 1.03, Al87 1.86, Hf145 2.20", "H105": "N160 1.02", "Hf145": "N172 2.06, N184 2.07, N148 2.11, N103 2.20, N160 2.39", "N160": "H105 1.02, C161 1.47, C159 1.48, Hf145 2.39"}, "bader_charges_e": {"N103": -1.78, "H105": 0.39, "Hf145": 2.47, "N160": -1.12}, "gap_eV": {"r²SCAN+rVV10": 3.41, "HSE06-D3(BJ)": 4.1}, "dipole_e_Å": 0.04}, {"state": "the surface after the step", "is": "a minimum", "lengths_Å": {"Hf145–N103": 2.05}, "stiff_vibrations_per_cm": [3252], "bonded_neighbours_Å": {"N103": "H104 1.03, Al87 1.85, Hf145 2.05", "Hf145": "N148 2.02, N172 2.05, N103 2.05, N184 2.06"}, "bader_charges_e": {"N103": -1.76, "Hf145": 2.41}, "gap_eV": {"r²SCAN+rVV10": 3.58, "HSE06-D3(BJ)": 4.3}, "band_edges_from_the_vacuum_eV": {"r²SCAN+rVV10": {"highest_filled": -4.56, "lowest_empty": -0.98}, "HSE06-D3(BJ)": {"highest_filled": -5.16, "lowest_empty": -0.86}}, "dipole_e_Å": 0.06}, {"state": "the leaving gas", "is": "a molecule of C₃H₉N", "lengths_Å": {"H105–N160": 1.01}, "bonded_neighbours_Å": {"H105": "N160 1.01", "N160": "H105 1.01, C161 1.45, C159 1.45"}, "bader_charges_e": {"H105": 0.33, "N160": -1.03}, "homo_lumo_gap_eV": {"r²SCAN+rVV10": 5.15, "HSE06-D3(BJ)": 5.59}}]}, "structures": {"about": "Positions in Å of the reacting groups and the atoms that hold them, with the vacuum along +z. The slab is periodic in its plane, so two bonded atoms may be printed a cell apart. The minima and saddles are r²SCAN+rVV10's.", "the path's start": "Al87 0.59 8.77 17.56; N103 0.87 8.29 19.36; H104 1.88 8.23 19.49; H105 0.52 7.34 19.52; Hf145 0.79 8.44 22.00; C146 2.49 7.55 25.85; C147 1.27 7.32 24.95; N148 0.96 8.40 24.04; C149 0.55 9.61 24.73; H150 3.39 7.68 25.25; H151 2.37 8.44 26.48; H152 2.64 6.69 26.51; H153 0.40 7.12 25.60; H154 1.44 6.42 24.36; H155 0.19 10.36 24.01; H156 -0.27 9.41 25.43; H157 1.36 10.09 25.29; C158 -0.32 5.12 22.32; C159 1.14 5.22 21.91; N160 1.60 6.58 21.77; C161 3.01 6.63 21.44; H162 -0.96 5.55 21.55; H163 -0.50 5.66 23.26; H164 -0.61 4.08 22.47; H165 1.77 4.68 22.64; H166 1.26 4.67 20.96; H167 3.64 6.12 22.19; H168 3.36 7.66 21.37; H169 3.23 6.15 20.47; C170 -3.30 7.28 22.65; C171 -2.15 8.20 23.04; N172 -1.28 8.61 21.93; C173 -2.01 9.49 21.04; H174 -2.94 6.36 22.19; H175 -3.99 7.76 21.95; H176 -3.89 7.02 23.54; H177 -2.56 9.09 23.53; H178 -1.53 7.69 23.79; H179 -2.30 10.44 21.54; H180 -2.93 9.04 20.66; H181 -1.40 9.75 20.17; C182 4.07 9.83 22.90; C183 3.03 10.81 22.39; N184 1.91 10.19 21.71; C185 1.15 11.21 21.03; H186 4.82 10.35 23.49; H187 4.57 9.33 22.07; H188 3.60 9.08 23.53; H189 3.51 11.52 21.69; H190 2.66 11.44 23.23; H191 1.75 11.68 20.23; H192 0.82 12.02 21.70; H193 0.25 10.81 20.54", "the saddle": "Al87 0.60 8.75 17.63; N103 1.00 8.35 19.41; H104 1.99 8.65 19.40; H105 1.22 7.21 20.04; Hf145 0.82 8.58 21.76; C146 3.09 6.87 25.05; C147 1.73 6.78 24.34; N148 1.30 7.99 23.67; C149 1.03 9.06 24.63; H150 3.89 7.09 24.34; H151 3.10 7.64 25.82; H152 3.31 5.92 25.53; H153 0.98 6.48 25.08; H154 1.78 5.98 23.60; H155 0.54 9.91 24.13; H156 0.36 8.72 25.43; H157 1.94 9.46 25.10; C158 -0.30 5.17 21.95; C159 1.09 5.22 21.34; N160 1.59 6.58 21.12; C161 3.05 6.66 21.11; H162 -1.04 5.56 21.26; H163 -0.35 5.74 22.88; H164 -0.56 4.13 22.18; H165 1.80 4.68 21.99; H166 1.07 4.67 20.39; H167 3.48 6.36 22.07; H168 3.37 7.68 20.90; H169 3.48 6.02 20.32; C170 -3.17 7.44 22.88; C171 -1.98 8.36 23.18; N172 -1.21 8.77 22.01; C173 -2.01 9.59 21.12; H174 -2.83 6.52 22.38; H175 -3.92 7.92 22.25; H176 -3.66 7.16 23.81; H177 -2.36 9.25 23.70; H178 -1.31 7.85 23.87; H179 -2.32 10.54 21.60; H180 -2.92 9.09 20.78; H181 -1.44 9.85 20.22; C182 4.10 9.91 22.83; C183 3.03 10.92 22.47; N184 1.88 10.35 21.80; C185 1.06 11.40 21.23; H186 4.91 10.39 23.38; H187 4.52 9.44 21.94; H188 3.68 9.11 23.46; H189 3.47 11.68 21.80; H190 2.72 11.47 23.37; H191 1.61 12.00 20.49; H192 0.68 12.10 21.99; H193 0.19 10.99 20.71", "the path's end": "Al87 0.61 8.74 17.66; N103 1.00 8.28 19.42; H104 2.02 8.41 19.39; H105 1.52 6.34 20.34; Hf145 0.82 8.49 21.61; C146 2.79 7.19 25.39; C147 1.53 6.99 24.54; N148 1.19 8.07 23.64; C149 0.85 9.26 24.41; H150 3.68 7.28 24.76; H151 2.72 8.07 26.02; H152 2.93 6.33 26.05; H153 0.68 6.81 25.24; H154 1.64 6.07 23.98; H155 0.37 10.02 23.79; H156 0.15 9.01 25.22; H157 1.73 9.73 24.88; C158 -0.29 5.07 22.14; C159 1.19 5.01 21.85; N160 1.72 6.30 21.34; C161 3.18 6.42 21.51; H162 -0.86 5.32 21.24; H163 -0.50 5.82 22.90; H164 -0.64 4.10 22.51; H165 1.76 4.73 22.74; H166 1.38 4.23 21.10; H167 3.40 6.63 22.55; H168 3.54 7.26 20.90; H169 3.70 5.51 21.19; C170 -3.17 7.42 22.71; C171 -1.99 8.35 23.01; N172 -1.21 8.74 21.84; C173 -1.98 9.58 20.96; H174 -2.82 6.49 22.24; H175 -3.91 7.88 22.05; H176 -3.68 7.15 23.63; H177 -2.39 9.25 23.51; H178 -1.33 7.86 23.73; H179 -2.25 10.53 21.45; H180 -2.92 9.11 20.65; H181 -1.43 9.81 20.05; C182 4.04 9.82 22.83; C183 3.00 10.84 22.39; N184 1.88 10.27 21.67; C185 1.10 11.32 21.07; H186 4.85 10.31 23.38; H187 4.48 9.32 21.96; H188 3.59 9.06 23.46; H189 3.49 11.58 21.73; H190 2.65 11.41 23.27; H191 1.70 11.94 20.39; H192 0.67 12.01 21.82; H193 0.27 10.92 20.48"}, "notes_on_the_results": {"doubts": ["In the saddle the molecule comes within 2.2 Å of its periodic image, so the values are those of a crowded layer."]}, "run_times": ["search for the step's paths with the learned potential PET-MAD and D3(BJ) (193 atoms): 14,891 s on 16 vCPUs (Intel Xeon).", "first guesses at the step's saddles with the learned potential PET-MAD and D3(BJ) (193 atoms): 1,281 s on 16 vCPUs (AMD EPYC).", "searches for saddles and their ends with a learned potential, and not DFT, 3 runs (193 atoms): 32 to 394 s each on one shared H100.", "turning groups about their bonds, with no energies: 5 s on 4 vCPUs (AMD EPYC).", "relaxations with a learned potential, and not DFT, 2 runs (180 to 193 atoms): 46 to 79 s each on one shared H100.", "checks of the proposed structures with the learned potential PET-MAD and D3(BJ), 2 runs (193 atoms): 114 to 541 s each on 8 vCPUs (AMD EPYC, Intel Xeon).", "r²SCAN+rVV10 relaxation in our DFT code, with the learned potential PET-MAD choosing the steps, 11 runs (144 to 193 atoms): 48 to 212 s each on 16 vCPUs (AMD EPYC).", "r²SCAN+rVV10 single point in our DFT code, with a search for lower electronic states, 14 runs (144 to 193 atoms): 57 to 145 s each on 16 vCPUs (AMD EPYC, Intel Xeon).", "r²SCAN+rVV10 relaxation of a molecule in our DFT code, with the learned potential PET-MAD choosing the steps (49 atoms): 59 s on 16 vCPUs (AMD EPYC).", "r²SCAN+rVV10 single point of a molecule in our DFT code, with a search for lower electronic states (49 atoms): 69 s on 16 vCPUs (AMD EPYC).", "r²SCAN+rVV10 search for saddles and their ends in our DFT code, with the learned potential PET-MAD choosing the steps (193 atoms): 2,351 s on 16 vCPUs (AMD EPYC).", "search for the lowest product with the learned potential PET-MAD and D3(BJ) (193 atoms): 1,450 s on 16 vCPUs (AMD EPYC).", "r²SCAN+rVV10 relaxation of a molecule in our DFT code, with the learned potential PET-MAD choosing the steps, 2 runs (13 atoms): 34 to 36 s each on 8 vCPUs (AMD EPYC).", "r²SCAN+rVV10 single point of a molecule in our DFT code, with a search for lower electronic states, 2 runs (13 atoms): 36 to 40 s each on 8 vCPUs (AMD EPYC).", "rev-vdW-DF2 single point in our DFT code, with a search for lower electronic states, 2 runs (144 to 180 atoms): 34 to 63 s each on 16 vCPUs (AMD EPYC).", "RPBE single point in our DFT code, with a search for lower electronic states, 2 runs (144 to 180 atoms): 31 to 37 s each on 16 vCPUs (AMD EPYC).", "HSE06-D3(BJ) single point in our DFT code, with a search for lower electronic states, 2 runs (144 to 180 atoms): 11 to 15 s each on one H200.", "ωB97M-V single point in our DFT code, with a search for lower electronic states, 2 runs (144 to 180 atoms): 27 s each on one H200.", "rev-vdW-DF2 single point of a molecule in our DFT code, with a search for lower electronic states (49 atoms): 48 s on 16 vCPUs (AMD EPYC).", "RPBE single point of a molecule in our DFT code, with a search for lower electronic states (49 atoms): 21 s on 16 vCPUs (AMD EPYC).", "HSE06-D3(BJ) single point of a molecule in our DFT code, with a search for lower electronic states (49 atoms): 12 s on one H200.", "ωB97M-V single point of a molecule in our DFT code, with a search for lower electronic states (49 atoms): 19 s on one H200.", "rev-vdW-DF2 single point of a molecule in our DFT code, with a search for lower electronic states (13 atoms): 35 s on 8 vCPUs (AMD EPYC).", "RPBE single point of a molecule in our DFT code, with a search for lower electronic states (13 atoms): 12 s on 8 vCPUs (AMD EPYC).", "HSE06-D3(BJ) single point of a molecule in our DFT code, with a search for lower electronic states (13 atoms): 35 s on 8 vCPUs (AMD EPYC).", "ωB97M-V single point of a molecule in our DFT code, with a search for lower electronic states (13 atoms): 95 s on 8 vCPUs (AMD EPYC).", "rev-vdW-DF2 single points on 4 structures in our DFT code, with a search for lower electronic states (193 atoms): 185 s on 16 vCPUs (AMD EPYC).", "RPBE single points on 4 structures in our DFT code, with a search for lower electronic states (193 atoms): 120 s on 16 vCPUs (AMD EPYC).", "HSE06-D3(BJ) single points on 4 structures in our DFT code, with a search for lower electronic states (193 atoms): 43 s on one H200.", "ωB97M-V single points on 4 structures in our DFT code, with a search for lower electronic states (193 atoms): 99 s on one H200.", "r²SCAN+rVV10 force constants by finite differences in our DFT code, 6 runs (49 to 193 atoms): 135 to 1,042 s each on 16 vCPUs (AMD EPYC, Intel Xeon).", "r²SCAN+rVV10 force constants by finite differences in our DFT code (13 atoms): 240 s on 8 vCPUs (AMD EPYC)."]}